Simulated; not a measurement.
{"formula": "C7H6S5", "space_group": "P-1", "property": "refractive index and optical absorption", "method": {"name": "r²SCAN+rVV10 by independent particles, moved to HSE06's gap, without excitons, local fields, phonons or spin–orbit coupling", "program": "dft", "known_error": "In our tests on three crystals of molecules or rare-gas atoms the refractive index was 6 to 9% too high, partly because their relaxed cells are denser than the measured ones."}, "notes": ["Local fields, which are strong in a molecule or a molecular ion, would lower the index most along its bonds, and can halve the birefringence.", "The onsets rest on HSE06's gap, which is too narrow in such crystals, and leave out excitons, which lower a real edge and so take back much of that error, or reverse it. In our two tests, that gap lay 0.3 and 0.4 eV above the measured edge of absorption.", "Coordinates of k are in the reciprocal axes of the conventional cell."], "caution": "The crystal's structure or ground state is in some doubt; see the notes after the results.", "structure": {"cell": {"a": 6.812, "b": 7.021, "c": 10.442, "alpha": 86.42, "beta": 83.53, "gamma": 72.87}, "sites": [["C", "2i", 0.1559, 0.4474, 0.2248], ["C", "2i", 0.2205, 0.225, 0.2337], ["C", "2i", 0.2343, 0.125, 0.348], ["C", "2i", 0.227, 0.0311, 0.5908], ["C", "2i", 0.2715, 0.1214, 0.1086], ["C", "2i", 0.2786, 0.7611, 0.7746], ["C", "2i", 0.2901, 0.8552, 0.5299], ["H", "2i", 0.0276, 0.5015, 0.1645], ["H", "2i", 0.1088, 0.5165, 0.3185], ["H", "2i", 0.1352, 0.1618, 0.0545], ["H", "2i", 0.2833, 0.5005, 0.1781], ["H", "2i", 0.3246, 0.9592, 0.119], ["H", "2i", 0.3911, 0.172, 0.0493], ["S", "2i", 0.1752, 0.2489, 0.4968], ["S", "2i", 0.2031, 0.0203, 0.7574], ["S", "2i", 0.2924, 0.6383, 0.9144], ["S", "2i", 0.3146, 0.8603, 0.3627], ["S", "2i", 0.3382, 0.6421, 0.6276]], "relaxed_in": "r²SCAN+rVV10", "starting_structure": "a measured one from the Crystallography Open Database"}, "values": {"refractive_index_at_long_wavelengths": 2.15, "electronic_permittivity": 4.61, "refractive_index_at_589_nm": 2.6, "refractive_index_at_589_nm_by_polarisation": {"at 36° from b": 2.19, "at 5° from a": 2.27, "at 31° from c": 3.22}, "birefringence_at_long_wavelengths": 0.667, "birefringence_at_589_nm": 1.028, "abbe_number": null, "onset_of_direct_absorption_at_1_per_μm_eV": 2.23, "onset_above_band_gap_eV": 0.13, "onset_of_direct_absorption_at_10_per_μm_eV": 2.27, "direct_absorption_at_589_nm_per_μm": 0, "efficiency_of_an_ideal_solar_cell_0.5_μm_thick_by_direct_absorption_percent": 15.9}, "ground_state": {"method": "r²SCAN+rVV10", "program": "dft", "energy_above_hull_meV_per_atom": 206, "magnetic_order": "none"}, "notes_on_the_results": {"notes": ["Every transition is moved up by 0.61 eV, which makes the least direct gap 2.23 eV, as in HSE06. The band gap in HSE06 is 2.10 eV, and without phonons nothing is absorbed between the two.", "The transition across r²SCAN+rVV10's least direct gap, at a point near k = (0.45, 0.38, 0.19), is weak: its Kane energy 2|p|²/m is 0.29 eV, as a mean over polarisations. The first transition at that point whose mean Kane energy is 1 eV or more lies 2.28 eV higher. But absorption is strong just above that gap, so the transition across the least direct gap doesn't describe the edge.", "The polarisations' onsets lie close together: their spread, from where one reaches 1 per μm to where all do, is 0.06 eV.", "Up to 9 eV, the mean ε₂, smoothed by 0.1 eV, has 5 peaks, of which the lowest in energy and the most prominent are 4.9 at 2.4 eV, 3.0 at 3.6 eV, 3.7 at 4.5 eV and 4.7 at 6.0 eV.", "The mean index doesn't rise from 656 nm to 486, where it is 2.40 and 1.85, so it has no Abbe number.", "Sunlight (AM1.5G) offers 12.5 mA/cm² above the band gap of 2.10 eV, of which a film 500 nm thick on a mirror, with no reflection at its front, absorbs 9.6 by direct transitions. With only the radiative loss of a perfect absorber with that gap, a film's efficiency would be 15.9%.", "The remaining notes are on the crystal's structure and ground state.", "Its volume ends 6% smaller than in the measured structure from which it began. The calculation leaves out thermal and zero-point expansion.", "In our tests on crystals of molecules, so narrow a gap in r²SCAN+rVV10 was typically 25 to 40% narrower than HSE06's, which may itself be too narrow."]}, "run_times": {"this_property": ["HSE06 single point with band energies (36 atoms, 32 k-points, bands at 6 k-points): 25 s on 32 vCPUs (AMD EPYC).", "r²SCAN+rVV10 single point with independent-particle optics (36 atoms, 40 k-points, 168 bands, k·p interpolation between the k-points): 35 s on 16 vCPUs (AMD EPYC).", "r²SCAN+rVV10 single point with independent-particle optics (36 atoms, 40 k-points, 1 k-point for the optics, 51 empty bands): 23 s on 16 vCPUs (AMD EPYC).", "Together these used 29 vCPU-minutes."]}}